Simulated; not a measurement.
{"material": "amorphous SiO₂/largely crystalline HfO₂ with an oxide layer of 50% Rb and 50% Tb", "family": "dipole layers between amorphous silica and largely crystalline hafnia", "design": {"dopant": "Rb", "codopant": "Tb", "share": 50}, "added_cations_1e14_per_cm2": {"Rb": 3.63, "Tb": 3.63}, "method": "Learned potentials made this structure. NEP89 quenched the two films, and PET-MAD relaxed them, and then, with every mass set to 25 u, melted the middle of the stack at 5000 K, held it at 3200 K for 4.5 ps, cooled it to 1400 K in 9 ps and then to 100 K, and relaxed it. r²SCAN in our DFT code at 500 eV (PAW, Γ point, dipole correction) then relaxed it for up to 12 steps, towards 0.12 eV/Å. Atoms tagged 0 stayed where the potentials put them, and those tagged 2 moved as one body. The undoped stacks' and crystalline oxides' values were calculated beforehand in our DFT code, with the same PAW files. A threshold shift is the vacuum step of a blank, which is the same stack with a layer of HfO₂, less this stack's. The learned potential is poor for open 4f shells, so it melted Y in place of Tb, and only the DFT relaxation tells the two apart. There Tb is trivalent, with its 4f electrons held in the core, so their levels are left out of the gap.", "check_against_measurements": "This method missed its check: for six elements, differences between mean shifts were 0.32 V off, where 0.25 was allowed and predicting no change gives 0.44. That supports a large change's direction, and not its size. The other quantities are unchecked. No measured shift was compared for Rb. No measured shift was compared for Tb.", "limits": "There is no silicon channel, gate metal or fixed charge, and the layer was put at the interface by hand. The potentials have no explicit long-range electrostatics. PET-MAD's energies favour large dipoles more than r²SCAN's do, so it probably exaggerates differences between layers. The slab's free faces can set its gap. The melt's height is fixed by an assumed volume for each oxide, which the added thickness mostly repeats.", "note": "This is one small glass. Its step scatters from glass to glass by 0.6 to 1.2 V, depending on the layer, so only the mean of many is a prediction. A state's shares are as our DFT code divides it among the atoms, and another division would give other shares.", "caution": "Some of these results are doubtful; see the notes after them.", "zero_of_the_shifts": "The blank only adds HfO₂ to HfO₂, which should shift nothing, yet its vacuum step lies 0.26 ± 0.05 V from that of the stack with no layer, for an unknown cause. So the zero of these shifts is unsure by about that much, and those from the blank were mostly more negative than the measured ones.", "threshold_shift_of_all_cells_V": {"mean": -1.155, "standard_error": 0.095, "cells": 125, "mean_from_the_stack_with_no_layer": -0.887}, "r2SCAN": {"vacuum_step_hafnia_less_silica_eV": -0.746, "slab_gap_eV": 2.627, "highest_filled_state_shares": {"Si": 0.06, "O": 0.93, "Hf": 0.0, "Rb": 0.0, "Tb": 0.0}, "lowest_empty_state_shares": {"Si": 0.0, "O": 0.37, "Hf": 0.04, "Rb": 0.09, "Tb": 0.49}, "threshold_shift_V": -0.106, "largest_force_left_eV_per_angstrom": 0.109, "dopants": {"Rb": {"effective_coordination_number": 6.14, "oxygen_bond_angstrom": 2.931, "share_of_its_oxygens_on_Si": 0.52, "share_of_its_oxygens_on_Hf": 0.48}, "Tb": {"effective_coordination_number": 5.38, "oxygen_bond_angstrom": 2.257, "share_of_its_oxygens_on_Si": 0.33, "share_of_its_oxygens_on_Hf": 0.67}}, "Si_O_Si_bridges": 45, "oxygens_on_one_Si": 6, "O_O_bonds": 0}, "structure_from_the_learned_potentials": {"cell_angstrom": [10.5, 10.5, 29.0], "elements": "Si O Si O O O O O O Si O O O O Si Si O Si O Si O O O O Si O Si Si O O Si O O Si Si Si O O O Si O Si O O O Si Si Si Si O O O O O O O O O O O Si Si O O Si O O Si O O O O O O O Hf Hf O O Hf O O O Hf O O Hf O Hf O O Hf O Hf O O Hf Hf O O Hf O O Hf O O O O Hf Hf Hf O O O O O Hf O Hf O O O O O O O O Hf Hf O O O Hf Hf Hf O O O O O O Hf Hf O O O Rb Tb O Rb Tb Tb Rb O Rb O O O Tb O", "tags": "0001010000110101000111100111100111110110010100100001100100011101111000111121211111212121212121111122121121212222111221222221121112212212122212221111111111111111", "positions_angstrom": [[9.522, 5.212, 6.242], [1.116, 10.161, 7.452], [8.882, 2.516, 6.235], [1.687, 9.877, 11.512], [2.77, 6.05, 5.409], [8.312, 3.089, 12.179], [8.828, 3.955, 5.458], [6.67, 3.954, 8.808], [2.35, 8.626, 5.527], [1.227, 9.735, 5.862], [0.338, 7.795, 12.245], [9.475, 5.426, 12.323], [7.623, 1.512, 5.968], [4.527, 8.287, 9.865], [9.323, 7.994, 6.181], [3.385, 4.428, 8.988], [2.025, 3.406, 5.147], [4.542, 7.228, 8.692], [2.175, 1.933, 7.197], [2.082, 0.652, 10.63], [8.32, 1.018, 10.596], [0.802, 1.285, 9.673], [2.546, 1.9, 11.534], [5.944, 7.46, 7.873], [6.15, 8.318, 6.493], [4.772, 10.158, 11.717], [9.491, 6.996, 11.888], [10.149, 8.01, 9.288], [2.953, 0.391, 9.269], [8.635, 5.38, 7.609], [1.447, 2.0, 5.74], [6.837, 9.463, 10.091], [6.121, 2.353, 10.78], [5.504, 8.999, 10.93], [9.438, 4.026, 11.5], [1.991, 3.436, 11.574], [1.71, 0.561, 5.019], [4.243, 3.095, 9.215], [6.032, 7.851, 11.974], [3.375, 7.465, 5.977], [9.518, 6.581, 5.399], [7.386, 1.838, 11.668], [7.717, 8.217, 6.074], [4.325, 5.728, 9.271], [3.365, 7.484, 7.603], [2.111, 4.739, 6.123], [1.702, 8.19, 11.368], [8.258, 4.146, 8.584], [6.875, 0.624, 7.134], [3.033, 4.495, 7.418], [9.944, 7.774, 7.687], [6.951, 1.072, 12.987], [0.376, 3.348, 11.767], [5.924, 9.937, 6.586], [8.842, 2.826, 7.833], [9.553, 9.443, 9.774], [4.935, 7.755, 5.522], [0.576, 4.932, 6.621], [10.242, 9.147, 5.493], [1.19, 7.922, 9.787], [8.164, 10.229, 9.604], [5.773, 2.671, 9.231], [5.98, 1.523, 8.126], [8.418, 7.752, 12.839], [6.868, 7.561, 13.347], [9.063, 4.252, 9.965], [6.568, 6.12, 13.958], [1.67, 0.915, 8.35], [10.326, 1.927, 5.863], [8.086, 10.448, 7.979], [2.27, 4.291, 10.18], [6.483, 8.752, 14.393], [9.264, 9.156, 16.2], [2.948, 7.486, 11.937], [1.37, 4.676, 23.976], [3.124, 7.067, 16.44], [8.375, 6.121, 22.446], [3.613, 1.434, 14.644], [0.942, 0.591, 15.673], [9.909, 5.782, 19.487], [1.702, 3.45, 19.561], [1.467, 1.001, 20.367], [6.618, 2.285, 21.97], [10.389, 2.293, 19.856], [1.363, 2.232, 23.913], [8.55, 1.932, 15.72], [3.118, 3.528, 23.552], [1.27, 5.983, 20.35], [6.62, 3.535, 23.557], [10.389, 1.359, 18.195], [4.873, 9.926, 23.973], [3.25, 1.926, 19.737], [10.116, 7.528, 21.955], [6.841, 0.366, 19.543], [6.588, 2.3, 18.628], [9.978, 7.653, 18.74], [6.837, 3.862, 19.846], [2.834, 0.413, 16.147], [6.623, 10.255, 22.159], [8.376, 9.933, 23.971], [6.762, 1.906, 16.586], [3.123, 4.999, 22.161], [6.54, 5.068, 18.366], [9.909, 7.258, 16.834], [10.119, 10.254, 22.149], [4.795, 6.201, 20.314], [3.118, 2.278, 21.965], [2.927, 6.184, 18.175], [4.873, 0.869, 22.451], [10.123, 8.782, 23.539], [1.37, 0.866, 22.438], [10.111, 2.282, 21.959], [3.21, 1.283, 17.856], [7.975, 6.901, 16.421], [7.995, 6.124, 20.229], [8.371, 2.24, 23.922], [4.873, 6.117, 22.449], [8.903, 3.747, 19.766], [3.124, 8.78, 23.543], [6.633, 7.533, 21.964], [3.126, 7.526, 21.96], [3.125, 10.251, 22.152], [4.867, 4.678, 23.981], [3.389, 9.041, 16.081], [5.744, 0.372, 15.978], [1.372, 7.485, 23.908], [5.836, 3.43, 15.651], [3.027, 5.102, 19.765], [9.672, 0.557, 16.613], [8.382, 7.489, 23.921], [6.622, 5.006, 22.167], [3.992, 5.608, 15.428], [8.37, 0.873, 22.444], [1.372, 6.112, 22.442], [6.291, 6.968, 19.282], [4.866, 2.235, 23.926], [8.511, 0.981, 20.353], [4.878, 7.486, 23.919], [8.372, 4.683, 23.977], [10.121, 5.0, 22.157], [6.668, 8.919, 19.097], [6.628, 8.783, 23.549], [10.118, 3.529, 23.548], [1.374, 9.926, 23.963], [2.678, 4.035, 12.895], [7.745, 0.295, 17.674], [4.703, 5.57, 11.929], [6.238, 5.62, 16.102], [4.444, 3.594, 19.79], [9.816, 10.341, 13.117], [3.89, 3.594, 14.604], [6.932, 8.938, 16.62], [1.766, 8.791, 19.787], [4.919, 0.793, 20.278], [10.143, 4.162, 14.916], [10.012, 5.328, 17.614], [5.422, 7.297, 17.368], [1.214, 7.047, 15.982], [5.263, 0.033, 13.752], [9.279, 6.998, 10.265]]}, "structure_after_r2SCAN": {"cell_angstrom": [10.5, 10.5, 29.0], "elements": "Si O Si O O O O O O Si O O O O Si Si O Si O Si O O O O Si O Si Si O O Si O O Si Si Si O O O Si O Si O O O Si Si Si Si O O O O O O O O O O O Si Si O O Si O O Si O O O O O O O Hf Hf O O Hf O O O Hf O O Hf O Hf O O Hf O Hf O O Hf Hf O O Hf O O Hf O O O O Hf Hf Hf O O O O O Hf O Hf O O O O O O O O Hf Hf O O O Hf Hf Hf O O O O O O Hf Hf O O O Rb Tb O Rb Tb Tb Rb O Rb O O O Tb O", "tags": "0001010000110101000111100111100111110110010100100001100100011101111000111121211111212121212121111122121121212222111221222221121112212212122212221111111111111111", "positions_angstrom": [[9.522, 5.212, 6.242], [1.116, 10.161, 7.452], [8.882, 2.516, 6.235], [1.636, 9.915, 11.516], [2.77, 6.05, 5.409], [8.292, 3.112, 12.176], [8.828, 3.955, 5.458], [6.67, 3.954, 8.808], [2.35, 8.626, 5.527], [1.227, 9.735, 5.862], [0.301, 7.813, 12.242], [9.411, 5.467, 12.326], [7.623, 1.512, 5.968], [4.516, 8.294, 9.856], [9.323, 7.994, 6.181], [3.386, 4.429, 8.983], [2.025, 3.406, 5.147], [4.542, 7.228, 8.692], [2.175, 1.933, 7.197], [2.06, 0.684, 10.634], [8.323, 1.05, 10.576], [0.79, 1.302, 9.658], [2.505, 1.94, 11.536], [5.944, 7.46, 7.873], [6.15, 8.318, 6.493], [4.711, 10.26, 11.636], [9.442, 7.035, 11.882], [10.129, 8.023, 9.289], [2.942, 0.4, 9.283], [8.635, 5.38, 7.609], [1.447, 2.0, 5.74], [6.812, 9.511, 10.074], [6.113, 2.36, 10.778], [5.462, 9.077, 10.901], [9.41, 4.062, 11.505], [1.973, 3.484, 11.562], [1.71, 0.561, 5.019], [4.24, 3.097, 9.21], [5.981, 7.972, 11.985], [3.375, 7.465, 5.977], [9.518, 6.581, 5.399], [7.386, 1.852, 11.656], [7.717, 8.217, 6.074], [4.328, 5.729, 9.265], [3.365, 7.484, 7.603], [2.111, 4.739, 6.123], [1.662, 8.232, 11.376], [8.258, 4.146, 8.584], [6.875, 0.624, 7.134], [3.033, 4.495, 7.418], [9.944, 7.774, 7.687], [6.957, 1.057, 12.96], [0.36, 3.414, 11.775], [5.924, 9.937, 6.586], [8.842, 2.826, 7.833], [9.538, 9.454, 9.78], [4.935, 7.755, 5.522], [0.576, 4.932, 6.621], [10.242, 9.147, 5.493], [1.168, 7.94, 9.797], [8.159, 10.251, 9.603], [5.77, 2.674, 9.229], [5.98, 1.523, 8.126], [8.374, 7.812, 12.821], [6.823, 7.67, 13.349], [9.059, 4.274, 9.964], [6.488, 6.228, 13.931], [1.67, 0.915, 8.35], [10.326, 1.927, 5.863], [8.086, 10.448, 7.979], [2.248, 4.302, 10.147], [6.443, 8.868, 14.387], [9.254, 9.4, 16.198], [2.919, 7.552, 11.952], [1.294, 5.009, 23.949], [3.088, 7.306, 16.418], [8.299, 6.454, 22.419], [3.598, 1.605, 14.607], [0.898, 0.866, 15.666], [9.844, 6.078, 19.478], [1.626, 3.762, 19.524], [1.398, 1.322, 20.34], [6.542, 2.618, 21.943], [10.323, 2.612, 19.827], [1.287, 2.566, 23.886], [8.519, 2.172, 15.696], [3.043, 3.862, 23.525], [1.205, 6.305, 20.328], [6.544, 3.868, 23.53], [10.33, 1.653, 18.181], [4.797, 10.26, 23.946], [3.178, 2.234, 19.7], [10.041, 7.861, 21.928], [6.769, 0.637, 19.536], [6.517, 2.56, 18.592], [9.909, 7.921, 18.686], [6.755, 4.093, 19.837], [2.788, 0.666, 16.13], [6.547, 10.588, 22.132], [8.3, 10.266, 23.943], [6.735, 2.111, 16.559], [3.047, 5.332, 22.134], [6.494, 5.345, 18.388], [9.876, 7.478, 16.788], [10.044, 10.588, 22.122], [4.718, 6.514, 20.293], [3.042, 2.611, 21.938], [2.86, 6.492, 18.167], [4.797, 1.203, 22.423], [10.047, 9.115, 23.512], [1.295, 1.2, 22.411], [10.036, 2.615, 21.932], [3.156, 1.609, 17.806], [7.965, 7.115, 16.326], [7.954, 6.472, 20.224], [8.295, 2.573, 23.895], [4.797, 6.451, 22.422], [8.818, 4.052, 19.76], [3.048, 9.114, 23.516], [6.557, 7.866, 21.937], [3.051, 7.86, 21.933], [3.049, 10.584, 22.125], [4.791, 5.012, 23.954], [3.321, 9.294, 16.079], [5.754, 0.568, 15.92], [1.296, 7.818, 23.881], [5.808, 3.629, 15.628], [2.953, 5.411, 19.76], [9.623, 0.81, 16.619], [8.307, 7.822, 23.894], [6.546, 5.339, 22.14], [3.929, 5.787, 15.473], [8.295, 1.207, 22.417], [1.296, 6.446, 22.415], [6.238, 7.247, 19.296], [4.79, 2.569, 23.899], [8.428, 1.289, 20.326], [4.802, 7.819, 23.892], [8.296, 5.017, 23.95], [10.046, 5.333, 22.129], [6.592, 9.2, 19.07], [6.552, 9.116, 23.522], [10.042, 3.862, 23.521], [1.298, 10.26, 23.936], [2.678, 4.129, 12.846], [7.716, 0.553, 17.671], [4.694, 5.669, 11.904], [6.201, 5.827, 16.12], [4.367, 3.899, 19.764], [9.82, 10.343, 13.211], [3.865, 3.785, 14.619], [6.91, 9.16, 16.62], [1.645, 9.11, 19.782], [4.839, 1.105, 20.248], [10.178, 4.349, 14.973], [9.98, 5.573, 17.616], [5.39, 7.546, 17.34], [1.184, 7.268, 15.929], [5.183, 0.115, 13.715], [9.244, 7.02, 10.259]]}, "notes_on_the_results": {"known_limit": "Where our DFT code holds a lanthanide's 4f shell in the core, it uses pslibrary's PAW files with an added f projector. That projector was set by agreement with VASP, so a repeat in VASP isn't wholly independent. "}, "run_times": ["melt and quench of 2 cells with the learned potential PET-MAD, 64 runs (160 atoms): 2,003 to 4,885 s each on 4 vCPUs (AMD EPYC, Intel Xeon).", "r²SCAN relaxation in our DFT code, 125 runs (160 atoms): 117 to 984 s each on 16 vCPUs (AMD EPYC, Intel Xeon).", "HSE06 single point in our DFT code, 4 runs (160 atoms): 508 to 634 s each on 16 vCPUs (AMD EPYC)."]}